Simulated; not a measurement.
{"formula": "BaLa2O4", "space_group": "Fd-3m", "property": "point defect", "of": {"defect": "La on Ba's site"}, "method": {"name": "DD-RSH-CAM supercell at one k-point, with the atoms held where r²SCAN left them after a search in PBEsol, and corrected for its size", "program": "VASP 6.6.1, with our DFT code for the band gap and the permittivities, and pydefect 0.10.1 for the correction"}, "notes": ["Charges from +1 to −1 were calculated, in a supercell of 56 atoms whose images lie 10.5 Å apart. There, at one mean-value k-point, away from Γ, VASP relaxed nine defect structures with PBEsol, and then, with r²SCAN, the best at each charge that the defect held. A relaxation stops, often at its first step in the second functional, once it is predicted to gain under 4 meV more in the first or 8 meV in the second, and that gain is counted. One that runs out of steps may have up to 50 meV left. The size correction (after Kumagai and Oba) uses a static permittivity of 18.3.", "VASP then ran DD-RSH-CAM on three of the defect's structures and on the perfect cell, with the atoms held. Those are the states that were stable in r²SCAN or might become so, with any other spin that lay lowest in PBEsol but that neither of the two could hold, and the hybrid hasn't tested any other charge. The valence-band top is the perfect cell's highest level, moved by r²SCAN's step from its k-point to the true top, and the gap of 6.2 eV is DD-RSH-CAM's by our DFT code. DD-RSH-CAM's share of exact exchange falls from 100% at short range to 27% at long range, which is the inverse of the crystal's electronic permittivity, and is half way between at 0.4 Å.", "Only the nearest neighbours are listed, so longer bonds may be left out.", "In our tests on nine oxides of Zn, Cd or main-group metals, DD-RSH-CAM's gap was always wider than the measured one, by 0.7 eV on average. So this gap may be too wide, and levels may lie nearer one edge or both than is given.", "The remaining notes are on the crystal's structure and ground state.", "The gap in r²SCAN is typically 20 to 30% too narrow, by our tests."], "caution": "Some of these results are doubtful; see the notes after them.", "structure": {"origin_choice": 2, "cell": {"a": 10.492}, "sites": [["Ba", "8a", 0.125, 0.125, 0.125], ["La", "16d", 0.5, 0.5, 0.5], ["O", "32e", 0.2679, 0.2679, 0.2679]], "relaxed_in": "r²SCAN", "starting_structure": "a calculated one from the Materials Project"}, "values": {"host_band_gap_eV": 6.2, "stable_charges": null, "transition_levels": [{"charges": "+1/0", "above_valence_band_eV": null, "below_conduction_band_eV": null}]}, "ground_state": {"method": "r²SCAN", "program": "our DFT code", "energy_above_hull_meV_per_atom": 22, "magnetic_order": "none"}, "notes_on_the_results": {"notes": ["The study in r²SCAN has these doubts. At a charge of 0 the electron settles on La, whose empty 4f levels r²SCAN puts too low, so that charge's energy and levels aren't settled. The hybrid ran only on its structures, so a level beside a charge of 0 isn't settled here either.", "As the Fermi level rises through the gap, the defect's charge seems to go from +1 to 0. (+1/0) isn't settled: at a charge of 0, the study in r²SCAN, with self-interaction taken out, traps its electron, and the hybrid binds it less than that study does, and by under 0.6 eV if at all, on a structure from that study. It isn't known whether the defect can turn negative.", "Counting from the valence-band top, the study from r²SCAN's energies, in HSE06's gap of 4.8 eV, has (+1/0) at 4.28 eV. That puts (+1/0) 0.56 eV below HSE06's conduction-band bottom. That study's energy at a charge of 0 isn't plain r²SCAN's, whose self-interaction tends to spread a carrier. The trapped electron's energy is taken from its orbital, as calculated in the same structure without that carrier. Not all of that study's levels are settled.", "At a charge of +1, it has 4 O at 2.34 Å, where Ba had 4 O at 2.60 Å.", "With self-interaction taken out, the study in r²SCAN traps an electron 0.56 eV from the conduction-band bottom, at a charge of 0. Methods can differ by half an eV or more on such a carrier, even on one structure.", "Where La has a partly filled d or f shell, its levels are less sure, since its structures and spins come from semilocal functionals, and a hybrid too can misplace such a shell. Much of the conduction-band bottom lies on La, whose 4f levels r²SCAN misplaces, so the defect's levels are less sure than usual. At a charge of −1 the extra electrons spread widely from each of the search's usual starting structures that settled in PBEsol, whose conduction band lies too low. So three distorted starting structures were relaxed again at a k-point where that band lies 0.69 eV higher. None gave a settled structure with those electrons localised in the gap. A DX centre isn't ruled out.", "These further numbers aren't settled. A state at a charge of 0 isn't counted, since a carrier is bound less than in r²SCAN with its self-interaction taken out. If it is counted, then by DD-RSH-CAM's own states, at +1 and 0, (+1/0) lies 0.20 eV below the conduction-band bottom.", "No starting structure put a second electron into the first one's distortion, so a state with two may lie lower than any here, which would deepen its level or add one.", "The remaining notes are on the crystal's structure and ground state.", "The crystal lies 22 meV per atom above another structure of this formula, one from the Materials Project in space group Pnma."], "on_the_method": {"known_error": "This sort of defect wasn't checked systematically, but donors' levels deeper than 0.1 eV were 0.4 eV from measured ones on average, and anion vacancies' 0.2 eV."}}, "run_times": {"this_property": ["Our DFT code, r²SCAN DFPT permittivity and Born charges with their ground state (14 atoms, 3×3×3 k-mesh, further k-points of its own for the field's response): 31 s on 4 vCPUs (AMD EPYC).", "Our DFT code, RPA@r²SCAN dielectric matrix at one q-point with its ground state (14 atoms, 4 k-points, 1,204 empty bands, 150 eV screening cutoff): 38 s on 16 vCPUs (Intel Xeon).", "Our DFT code, DD-RSH-CAM single point (14 atoms, 16 k-points): 22 s on 16 vCPUs (AMD EPYC).", "Our DFT code, DD-RSH-CAM's screened stand-in single point with band energies (14 atoms, 16 k-points, bands at 1 k-point): 17 s on 16 vCPUs (AMD EPYC).", "Our DFT code, r²SCAN single point (14 atoms, 3×3×3 k-mesh): 4 s on 4 vCPUs (Intel Xeon 6975P-C).", "Our DFT code, HSE06 single point with band energies (14 atoms, 16 k-points, bands at 1 k-point): 26 s on 16 vCPUs (AMD EPYC).", "Our DFT code, r²SCAN single point with band energies (14 atoms, 4×4×4 k-mesh, bands at 4 k-points): 9 s on 4 vCPUs (AMD EPYC).", "Our DFT code, r²SCAN DFPT Γ-point phonons, permittivity and Born charges with their ground state (14 atoms, 3×3×3 k-mesh, further k-points of its own for the field's response): 16 s on 16 vCPUs (AMD EPYC).", "pydefect, finite-size charge corrections, 15 runs: 2 to 4 s each on 4 vCPUs, summing to 39 s.", "Its runs, timed or not, include those on the perfect crystal, and the semilocal search for the defect's structures."]}}